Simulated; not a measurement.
{"formula": "Sr2Ru3O10", "space_group": "P-1", "property": "relaxed structure and formation energy", "method": {"name": "r²SCAN", "program": "dft", "known_error": "On oxides and halides in our tests, it missed measured formation enthalpies by 0.07 eV per atom and volumes by 1% on average. Its competing phases and elements may have used one too. Put on one zero, their energies agreed within 0.13 meV per atom in nine of ten, but about one magnetic run in fifty ended in another state."}, "notes": ["The hull is built from a list of measured and predicted phases of these elements, in the same method. Most of those were relaxed by a learned potential and then loosely by DFT, which in a few left the potential's cell as it was.", "In our tests the cohesive energies of 22 transition metals missed by 0.4 eV per atom on average, and a compound carries its elements' errors in proportion.", "A label such as Ru1 counts that element's sites, in the structure's order.", "The formation energy is relative to fcc Sr (ferromagnetic in r²SCAN, unlike the real metal; the moments lower that metal by about 8 meV per Sr atom), hcp Ru and O₂ molecules.", "Its gap is called direct or indirect in the zone of the magnetic cell, which is twice as large as the crystal's primitive cell and folds its bands.", "The calculation leaves out spin–orbit coupling, which is strong on Ru, and can change or remove the moments, and with them the order and any gap.", "r²SCAN can choose the wrong magnetic order, or give one to a crystal that really has none."], "caution": "Some of these results are doubtful; see the notes after them.", "values": {"formation_energy_eV_per_atom": -1.643, "energy_above_hull_meV_per_atom": 80, "cohesive_energy_eV_per_atom": 5.04, "band_gap_eV": 0.36, "gap_is_direct": false, "least_direct_gap_eV": 0.47, "density_g_per_cm3": 5.33, "volume_Å3_per_atom": 13.27, "magnetic_order": "antiferromagnetic", "kind_of_order_is_decided_in_this_method": true, "net_moment_μB_per_formula_unit": 0.0, "dimensions_of_bonding": 3, "is_polar": false, "nearest_neighbours_Å": {"Ru–O": 1.78, "Sr–O": 2.49}, "neighbours": {"Sr": "9 O (8 at 2.49 to 2.82 and 1 at 3.16 Å) [2 more O at 3.73 to 3.79 Å]", "Ru1": "6 O (2 at 1.78 and 4 at 1.98 Å) [RuO₆ octahedron, uneven bonds, angles 80 to 100°]", "Ru2": "6 O (2 at 1.94 and 4 at 1.95 Å) [RuO₆ octahedron, angles 81 to 100°]", "O1 and O5": "2 Ru at 1.94 to 1.95 Å (97 to 99° apart) and 1 Sr at 2.55 to 2.70 Å", "O2": "1 Ru at 1.78 Å and 3 Sr (1 at 2.60, 1 at 2.77 and 1 at 3.16 Å)", "O3 and O4": "2 Ru at 1.94 to 1.98 Å (128° apart) and 2 Sr (1 at 2.49 to 2.50 and 1 at 2.80 to 2.82 Å)"}, "shortest_distances_of_other_pairs_Å": {"Ru–Ru": 2.93, "Sr–Ru": 3.39, "Sr–Sr": 3.71}, "lowest_mixture_of_other_formulas": [{"formula": "SrRu2O6", "space_group": "P-31m", "share_of_atoms": 0.6, "formation_energy_eV_per_atom": -1.666, "structure_is_from": "the Materials Project"}, {"formula": "SrRuO4", "space_group": "I4_1/a", "share_of_atoms": 0.4, "formation_energy_eV_per_atom": -1.81, "structure_is_from": "our own calculations"}], "energy_above_that_mixture_meV_per_atom": 80}, "structure": {"cell": {"a": 5.873, "b": 6.189, "c": 6.404, "alpha": 75.55, "beta": 89.76, "gamma": 62.93}, "sites": [["Sr", "2i", 0.3212, 0.3408, 0.8521], ["Ru", "1a", 0, 0, 0], ["Ru", "2i", 0.2526, 0.9963, 0.5001], ["O", "2i", 0.111, 0.7606, 0.5565], ["O", "2i", 0.1432, 0.6638, 0.0792], ["O", "2i", 0.2589, 0.9995, 0.1971], ["O", "2i", 0.2712, 0.9742, 0.8085], ["O", "2i", 0.3811, 0.2419, 0.4622]], "relaxed_in": "r²SCAN", "before_relaxation": {"source": "a calculated one from the Materials Project", "space_group": "C2/m", "cell": {"a": 11.406, "b": 5.594, "c": 6.662, "beta": 102.66}, "sites": [["Sr", "4i", 0.3224, 0, 0.8368], ["Ru", "2a", 0, 0, 0], ["Ru", "4h", 0, 0.228, 0.5], ["O", "4i", 0.1346, 0, 0.5538], ["O", "4i", 0.1698, 0, 0.0602], ["O", "4i", 0.3894, 0, 0.4689], ["O", "8j", 0.0003, 0.2449, 0.7956]]}}, "notes_on_the_results": {"notes": ["A learned potential took the relaxation's first steps, and DFT finished it. Its relaxation looked for no distortion of lower symmetry, except any that an order of spins or orbitals brings. A separate calculation of its harmonic phonons, in the same method, gave an imaginary mode. That may mean that the crystal would distort at 0 K, but in a metal or a magnet it can also be only an error of that calculation. These values are for the structure as given.", "The crystal's relaxation began in space group C2/m with 15 atoms in the primitive cell, and didn't keep that symmetry.", "Through its 9 O, Sr shares faces with 1 Sr and 2 Ru, edges with 2 Sr and 2 Ru, and corners with 2 Sr and 5 Ru. Through its 6 O, Ru1 shares faces with 4 Sr, and corners with 2 Sr and 4 Ru (Ru–O–Ru 128°). Through its 6 O, Ru2 shares edges with 2 Sr and 2 Ru, and corners with 4 Sr and 2 Ru (Ru–O–Ru 128°).", "Another structure of this formula, one from the Materials Project in space group C2/m, lies 3 meV per atom above the crystal, which counts as a tie, and has nearly the same volume.", "Without a U, the gap in r²SCAN of a compound with moments on an open d shell can be several times too narrow."]}, "run_times": {"relaxation_and_ground_state": ["r²SCAN single point, 2 runs (15 atoms): 12 s (144 k-points, light settings) and 14 s (48 k-points, spin-polarised) on 4 vCPUs (AMD EPYC).", "r²SCAN single point, 27 runs (spin-polarised): from 8 s (15 atoms, 135 k-points, light settings) to 64 s (30 atoms, 120 k-points) on 16 vCPUs, summing to 9.8 min.", "r²SCAN relaxation (15 atoms, 245 k-points, spin-polarised, 9 steps): 2.3 min on 16 vCPUs (AMD EPYC).", "r²SCAN single point, 7 runs (spin-polarised, light settings): from 28 s (15 atoms, 144 k-points) to 4.1 min (30 atoms, 72 k-points) on 16 vCPUs (AMD EPYC), summing to 12 min.", "r²SCAN relaxation, 6 runs (spin-polarised): from 42 s (15 atoms, 245 k-points, 7 steps) to 4.2 min (30 atoms, 240 k-points, 2 steps) on 16 vCPUs, summing to 11 min.", "r²SCAN single point with band energies, 3 runs (30 atoms, 120 k-points, spin-polarised): from 66 s (bands at 15 k-points) to 1.8 min (bands at 197 k-points) on 16 vCPUs (AMD EPYC), summing to 4.2 min.", "Together these used 10 vCPU-hours."]}}